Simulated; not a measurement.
{"formula": "K4W2O6S2·3H2O", "space_group": "C2/c", "property": "refractive index and optical absorption", "method": {"name": "r²SCAN by independent particles, moved to HSE06's gap, without excitons, local fields, phonons or spin–orbit coupling", "program": "dft", "known_error": "In our tests on 54 crystals with direct gaps over 1.2 eV, it missed the refractive index measured below the gap by 3% on average, while Abbe numbers were about a quarter too high, and absorption near the edge was often only half the measured."}, "notes": ["If p, d or f levels of W form a band edge, spin–orbit coupling mixes them, which can brighten a weak or forbidden transition, though not one that parity forbids, and can shrink the spread between polarisations.", "The onsets share the error of HSE06's gap. In our tests on 35 oxides of early transition metals to which it gave over 4 eV, HSE06's gap was always wider than the measured one, mostly an edge of absorption, by 1.0 eV on average.", "Coordinates of k are in the reciprocal axes of the conventional cell.", "The remaining notes are on the crystal's structure and ground state.", "In a wide-gap oxide of Ti, V, Nb, Ta, Mo or W, the gap in r²SCAN is typically 0 to 15% below the measured edge of absorption, by our tests."], "values": {"refractive_index_at_long_wavelengths": 1.73, "electronic_permittivity": 3.01, "refractive_index_at_589_nm": 1.77, "refractive_index_at_589_nm_by_polarisation": {"perpendicular to the ab plane": 1.72, "along a": 1.79, "along b": 1.81}, "birefringence_at_long_wavelengths": 0.08, "birefringence_at_589_nm": 0.097, "abbe_number": 27, "onset_of_direct_absorption_at_1_per_μm_eV": 5.1, "onset_above_band_gap_eV": 0.03, "onset_of_direct_absorption_at_10_per_μm_eV": 5.2, "direct_absorption_at_589_nm_per_μm": 0, "efficiency_of_an_ideal_solar_cell_0.5_μm_thick_by_direct_absorption_percent": 0.0}, "structure": {"cell": {"a": 9.9, "b": 8.361, "c": 18.52, "beta": 99.3}, "sites": [["K", "8f", 0.0684, 0.1942, 0.0619], ["K", "8f", 0.2074, 0.0128, 0.7858], ["W", "8f", 0.0743, 0.3835, 0.8794], ["O", "4e", 0, 0.2085, 0.25], ["O", "8f", 0.0206, 0.4414, 0.1496], ["O", "8f", 0.1621, 0.41, 0.9696], ["O", "8f", 0.1939, 0.1132, 0.429], ["O", "8f", 0.1986, 0.3422, 0.8237], ["H", "8f", 0.005, 0.2833, 0.2098], ["H", "8f", 0.2397, 0.305, 0.5784], ["H", "8f", 0.2449, 0.0431, 0.4662], ["S", "8f", 0.0663, 0.1729, 0.6233]], "relaxed_in": "r²SCAN", "starting_structure": "a calculated one from the Materials Project"}, "ground_state": {"method": "r²SCAN", "program": "dft", "energy_above_hull_meV_per_atom": 0, "magnetic_order": "none"}, "notes_on_the_results": {"notes": ["Every transition is moved up by 0.81 eV, which makes the least direct gap 5.08 eV, as in HSE06. That is also its band gap, to within 0.02 eV.", "The transition across r²SCAN's least direct gap, at the zone-boundary point k = (0.5, 0.5, 0), is weak: its Kane energy 2|p|²/m is 0.10 eV, as a mean over polarisations. That is summed over the 2 transitions within about 0.03 eV of the lowest. The first transition at that point whose mean Kane energy is 1 eV or more lies 0.12 eV higher.", "Some polarisation reaches 1 per μm at 5.08 eV, and at 5.18 eV all of them do, a spread of 0.10 eV. The first polarisation lies along b and the last along c, 90° apart.", "Up to 12 eV, the mean ε₂, smoothed by 0.1 eV, has 5 peaks, of which the lowest in energy and the most prominent are 6.6 at 5.4 eV, 3.9 at 7.8 eV, 3.8 at 8.7 eV and 3.1 at 9.9 eV."]}, "run_times": {"this_property": ["HSE06 single point with band energies (46 atoms, 9 k-points, bands at 5 k-points): 36 s on 16 vCPUs (AMD EPYC).", "r²SCAN single point with independent-particle optics (46 atoms, 24 k-points, 12-point k-mesh for the optics, 309 bands, k·p interpolation between the k-points): 54 s on 16 vCPUs (AMD EPYC).", "r²SCAN single point with independent-particle optics (46 atoms, 24 k-points, 1 k-point for the optics, 105 empty bands): 28 s on 16 vCPUs (AMD EPYC).", "Together these used 31 vCPU-minutes."]}}